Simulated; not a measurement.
{"formula": "C20H22Br2N2O2", "space_group": "P-1", "property": "orbital make-up of the electronic states", "method": {"name": "r²SCAN+rVV10, with Löwdin's projections of the states", "program": "our DFT code", "known_error": "In our tests on 61 crystals, our DFT code and VASP agreed within 0.05 eV on a centre and 1 point on a share nine times in ten, but another choice of orbitals often changes a share by 10 to 60% of itself, and typically moves a centre by 0.1 eV, or by 0.3 for an early metal's d and 0.7 for a metal's p."}, "notes": ["Our DFT code projects the states on free atoms' orbitals, made orthogonal by Löwdin's method, and our own script averages over energy, so counts and shares are approximate.", "A shell's centre is the mean energy of the middle 80% of its filled states, over all its element's atoms, and its marks are the means around their 10% and 90% points. Its count includes its share of the bonds, so a formally empty shell has one too.", "Energies are from the valence-band top, and states are counted down to −12 eV. A shell may have gaps between its marks, so its centre is a mean and needn't be a level. Weight in a distant band can pull a mark far out, and the centre too.", "The shares of the highest filled and the lowest empty state are means over any states that are degenerate with them. Those within 0.3 eV can differ, since a flatter band nearby can outweigh that state.", "The rest of the states lies in shells that aren't named, such as most elements' outer s, or in no orbital, as between the atoms.", "These states are calculated without spin–orbit coupling, which would split Br 4p.", "The remaining notes are on the crystal's structure and ground state.", "In a crystal of molecules, the gap in r²SCAN+rVV10 was typically 35 to 45% narrower than by G₀W₀ in our tests."], "caution": "Some of these results are doubtful; see the notes after them.", "structure": {"cell": {"a": 7.362, "b": 8.013, "c": 9.119, "alpha": 109.45, "beta": 106.61, "gamma": 99.13}, "sites": [["C", "2i", 0.0676, 0.0251, 0.4562], ["C", "2i", 0.0949, 0.1778, 0.8401], ["C", "2i", 0.1089, 0.869, 0.7477], ["C", "2i", 0.1958, 0.2102, 1.0018], ["C", "2i", 0.2156, 0.8937, 0.9109], ["C", "2i", 0.2587, 0.0686, 0.0433], ["C", "2i", 0.2785, 0.7482, 0.9447], ["C", "2i", 0.3616, 0.0925, 0.2083], ["C", "2i", 0.3796, 0.7761, 0.1065], ["C", "2i", 0.4196, 0.9481, 0.238], ["H", "2i", 0.0394, 0.2786, 0.7993], ["H", "2i", 0.0688, 0.7384, 0.6423], ["H", "2i", 0.1553, 0.1694, 0.5218], ["H", "2i", 0.165, 0.9356, 0.4476], ["H", "2i", 0.2243, 0.3445, 0.0993], ["H", "2i", 0.2487, 0.6178, 0.8423], ["H", "2i", 0.3185, 0.4808, 0.589], ["H", "2i", 0.3965, 0.2253, 0.3098], ["H", "2i", 0.4314, 0.6671, 0.1344], ["H", "2i", 0.4996, 0.9669, 0.365], ["H", "2i", 0.5003, 0.4147, 0.6448], ["O", "2i", 0.3776, 0.4244, 0.6637], ["N", "2i", 0.051, 0.0065, 0.7157], ["Br", "2i", 0.2005, 0.5918, 0.387]], "relaxed_in": "r²SCAN+rVV10", "starting_structure": "a measured one from the Crystallography Open Database"}, "values": {"filled_shells": {"C 2p": {"electrons_per_atom": 2.8, "centre_eV": -5.01, "lower_mark_eV": -9.5, "upper_mark_eV": -1.3}, "H 1s": {"electrons_per_atom": 0.6, "centre_eV": -5.8, "lower_mark_eV": -9.5, "upper_mark_eV": -3.1}, "O 2p": {"electrons_per_atom": 5.0, "centre_eV": -3.36, "lower_mark_eV": -7.0, "upper_mark_eV": -1.0}, "N 2p": {"electrons_per_atom": 2.9, "centre_eV": -6.49, "lower_mark_eV": -11.0, "upper_mark_eV": -2.6}, "Br 4p": {"electrons_per_atom": 5.7, "centre_eV": -0.22, "lower_mark_eV": -0.8, "upper_mark_eV": -0.1}}, "shares_within_0.3_eV_of_the_valence_band_top_percent": {"Br 4p": 86, "C 2p": 8, "O 2p": 3, "H 1s": 1, "the rest": 1}, "shares_within_0.3_eV_of_the_conduction_band_bottom_percent": {"C 2p": 79, "N 2p": 16, "Br 4p": 1, "H 1s": 1, "the rest": 3}, "shares_of_the_highest_filled_state_percent": {"Br 4p": 85, "C 2p": 11, "O 2p": 2, "the rest": 1}, "shares_of_the_lowest_empty_state_percent": {"C 2p": 78, "N 2p": 17, "Br 4p": 1, "H 1s": 1, "the rest": 3}}, "ground_state": {"method": "r²SCAN+rVV10", "program": "our DFT code", "energy_above_hull_meV_per_atom": 168, "magnetic_order": "none"}, "notes_on_the_results": {"notes": ["What a shell has below the lowest energy that is counted, as in the 2s bands of N, O and F, is left out, so its count can be short. That limit may run through a band here, so the marks and centres of N 2p may depend on it."]}, "run_times": {"this_property": ["Our DFT code, r²SCAN+rVV10 single point with density of states (48 atoms, 48 k-points, 448-point k-mesh for the density of states): 2.0 min on 16 vCPUs (AMD EPYC)."]}}